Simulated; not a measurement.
{"formula": "RbGaCr2O8", "space_group": "C2/m", "property": "spin–orbit splittings at the band edges", "method": {"name": "r²SCAN with spin–orbit coupling", "program": "dft", "known_error": "In our tests on 11 semiconductors with no atom heavier than tellurium, r²SCAN's split-off energies were typically 5% under the measured ones (in Carrier and Wei, arXiv:cond-mat/0403409), while its gaps are usually too narrow, and its spin splittings have had only one test against measurement (Sakano et al., arXiv:1205.3005)."}, "notes": ["The bands, and so the gap, were made self-consistent with spin–orbit coupling, with no atom moved.", "The crystal has an inversion, which with time reversal keeps every level twofold, so no band's spins are split.", "Coordinates of k are in the reciprocal axes of the conventional cell.", "The remaining notes are on the crystal's structure and ground state.", "In a chromate or an alkali metal's vanadate, the gap in r²SCAN can be too wide, as four were by 15 to 23% in our tests."], "values": {"r²SCAN_gap_without_the_coupling_eV": 2.66, "r²SCAN_gap_with_the_coupling_eV": 2.66, "valence_top_at": "zone-boundary point k = (0, 0, 0.5)", "conduction_bottom_at": "near k = (0, 0.69, 0)", "valence_spin_splitting_meV": 0, "valence_spin_splitting_coefficient_α_eV_Å": 0, "conduction_spin_splitting_meV": 0, "conduction_spin_splitting_coefficient_α_eV_Å": 0}, "structure": {"cell": {"a": 8.59, "b": 5.442, "c": 8.035, "beta": 95.94}, "sites": [["Rb", "2a", 0, 0, 0], ["Ga", "2c", 0, 0, 0.5], ["Cr", "4i", 0.3771, 0, 0.695], ["O", "4i", 0.2278, 0, 0.5518], ["O", "4i", 0.3231, 0, 0.8794], ["O", "8j", 0.0159, 0.2491, 0.327]], "relaxed_in": "r²SCAN", "starting_structure": "a calculated one from the Materials Cloud three-dimensional crystals database, as copied in the data set Massive Atomic Diversity"}, "ground_state": {"method": "r²SCAN", "program": "dft", "energy_above_hull_meV_per_atom": 0, "magnetic_order": "none"}, "notes_on_the_results": {"notes": ["Without the coupling, neither edge is a threefold level that lies clear of the other bands, so no split-off energy is given."]}, "run_times": {"this_property": ["r²SCAN+SOC single point with band energies (12 atoms, 48 k-points, with a search for the band edges over many further k-points): 7 s on 16 vCPUs (AMD EPYC)."]}}